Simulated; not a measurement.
{"formula": "Ra2CdGe2O7", "space_group": "P-42_1m", "property": "electric field gradients and quadrupole couplings", "method": {"name": "r²SCAN", "program": "dft", "known_error": "In our tests on 74 crystals, 83 quadrupole couplings of various elements lay typically 10% from the measured ones, and within 25% four times in five, though small ones can be far off."}, "notes": ["The gradients are for atoms at rest. Vzz is the tensor's principal value of largest size. A coupling is the size of eQVzz/h, for the isotope's tabulated quadrupole moment Q (Stone, IAEA, INDC(NDS)-0833, 2021). A site's number counts its element's sites in the structure's order.", "We haven't compared a gradient at Ra with measurement, so the known error doesn't cover it.", "The values leave out spin–orbit coupling.", "The remaining notes are on the crystal's structure and ground state.", "Nearly all the compounds of Ra from which the hull is built are copies of like elements' compounds, so a missing competing phase is likelier than usual.", "The gap in r²SCAN is typically 20 to 30% too narrow, by our tests."], "caution": "Some of these results are doubtful; see the notes after them.", "structure": {"cell": {"a": 8.768, "c": 5.652}, "sites": [["Ra", "4e", 0.1651, 0.6651, 0.4922], ["Cd", "2a", 0, 0, 0], ["Ge", "4e", 0.3635, 0.8635, 0.0469], ["O", "2c", 0, 0.5, 0.8457], ["O", "4e", 0.3602, 0.8602, 0.7419], ["O", "8f", 0.0765, 0.1984, 0.8017]], "relaxed_in": "r²SCAN", "starting_structure": "a guess, made by putting other elements into another crystal's structure, with its cell estimated from like compounds, by learned potentials and a fit to DFT's volumes"}, "values": {"sites": {"Ra": {"Vzz_1e21_V_per_m2": -21.5, "asymmetry": 0.1}, "Cd": {"Vzz_1e21_V_per_m2": 9.01, "asymmetry": 0.0}, "Ge": {"Vzz_1e21_V_per_m2": 8.78, "asymmetry": 0.83, "isotope": "73Ge", "quadrupole_coupling_size_MHz": 41.6, "highest_NQR_line_MHz": 6.53}, "O1": {"Vzz_1e21_V_per_m2": 10.0, "asymmetry": 0.4, "Vzz_axis": "at right angles to c", "isotope": "17O", "quadrupole_coupling_size_MHz": 6.19, "highest_NQR_line_MHz": 1.8}, "O2": {"Vzz_1e21_V_per_m2": 9.64, "asymmetry": 0.06, "Vzz_axis": "along c (towards a neighbouring Ge)", "isotope": "17O", "quadrupole_coupling_size_MHz": 5.97, "highest_NQR_line_MHz": 1.79}, "O3": {"Vzz_1e21_V_per_m2": 8.53, "asymmetry": 0.51, "Vzz_axis": "towards a neighbouring Ge", "isotope": "17O", "quadrupole_coupling_size_MHz": 5.28, "highest_NQR_line_MHz": 1.51}}}, "ground_state": {"method": "r²SCAN", "program": "dft", "energy_above_hull_meV_per_atom": 0, "magnetic_order": "none"}, "notes_on_the_results": {"notes": ["By Löwdin's projections, O1's p orbital along the axis of Vzz holds 1.53 electrons, and the two across it 1.78 each on average; O2's p orbital along the axis of Vzz holds 1.52 electrons, and the two across it 1.76 each on average; O3's p orbital along the axis of Vzz holds 1.57 electrons, and the two across it 1.78 each on average. These counts move charge from anions to cations, so they compare only between sites with like neighbours, and to about 0.03 electron. In our tests such counts followed large changes of a gradient, but not always those of about 10%.", "Where the asymmetry is near 1, Vzz's sign and axis say little."]}, "run_times": {"this_property": ["r²SCAN single point with electric field gradients (24 atoms, 90 k-points): 98 s on 4 vCPUs (Intel Xeon).", "r²SCAN single point (24 atoms, 90 k-points): 2.1 min on 4 vCPUs (Intel Xeon).", "Together these used 15 vCPU-minutes."]}}